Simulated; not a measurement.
{"formula": "Ta4RuC2", "space_group": "Cmcm", "property": "orbital make-up of the electronic states", "method": {"name": "r²SCAN, with Löwdin's projections of the states", "program": "our DFT code", "known_error": "In our tests on 61 crystals, our DFT code and VASP agreed within 0.05 eV on a centre and 1 point on a share nine times in ten, but another choice of orbitals often changes a share by 10 to 60% of itself, and typically moves a centre by 0.1 eV, or by 0.3 for an early metal's d and 0.7 for a metal's p."}, "notes": ["Our DFT code projects the states on free atoms' orbitals, made orthogonal by Löwdin's method, and our own script averages over energy, so counts and shares are approximate.", "A shell's centre is the mean energy of the middle 80% of its filled states, over all its element's atoms, and its marks are the means around their 10% and 90% points. Its count includes its share of the bonds, so a formally empty shell has one too.", "Energies are from the Fermi level, and states are counted down to −12 eV, or −17 for Ta 5d and C 2p. A shell may have gaps between its marks, so its centre is a mean and needn't be a level. Weight in a distant band can pull a mark far out, and the centre too.", "Densities of states are of both spins, and are converged to about 5%, except beside narrow peaks and in dips. Those at the Fermi level are averaged over about 0.1 eV, so beside a steep edge they take in its tail.", "The rest of the states lies in shells that aren't named, such as most elements' outer s, or in no orbital, as between the atoms. Most metals' empty p shells aren't projected on, so their neighbours' counts and shares take in part of that weight.", "These states are calculated without spin–orbit coupling, which would split Ta 5d."], "structure": {"cell": {"a": 3.142, "b": 10.841, "c": 11.327}, "sites": [["Ta", "4a", 0, 0, 0], ["Ta", "4c", 0, 0.4177, 0.25], ["Ta", "8f", 0, 0.267, 0.6078], ["Ru", "4c", 0, 0.1045, 0.25], ["C", "8f", 0, 0.3655, 0.0604]], "relaxed_in": "r²SCAN", "starting_structure": "a calculated one from the Alexandria database"}, "values": {"filled_shells": {"Ta 5d": {"electrons_per_atom": 3.8, "centre_eV": -3.51, "lower_mark_eV": -7.9, "upper_mark_eV": -0.9}, "Ru 4d": {"electrons_per_atom": 7.3, "centre_eV": -3.14, "lower_mark_eV": -4.7, "upper_mark_eV": -1.3}, "C 2p": {"electrons_per_atom": 3.3, "centre_eV": -4.85, "lower_mark_eV": -6.8, "upper_mark_eV": -2.5}}, "states_at_the_fermi_level_per_eV_per_atom": 0.44, "mean_states_per_eV_per_atom_in_ranges_from_the_fermi_level": {"−1.5 to 0 eV": 0.4, "−0.3 to 0 eV": 0.38, "0 to 0.3 eV": 0.45, "0 to 1.5 eV": 0.47}, "shares_at_the_fermi_level_percent": {"Ta 5d": 68, "Ru 4d": 20, "C 2p": 6, "the rest": 7}, "states_at_the_fermi_level_per_eV_per_atom_of_its_element": {"Ta 5d": 0.52, "Ru 4d": 0.61, "C 2p": 0.087}}, "ground_state": {"method": "r²SCAN", "program": "our DFT code", "energy_above_hull_meV_per_atom": 70, "magnetic_order": "none"}, "notes_on_the_results": {"notes": ["Within 1.5 eV of the Fermi level the density of states, per eV and atom and averaged over about 0.1 eV, is highest (0.66) at the upper end of that range. Within 1.5 eV of the Fermi level it is lowest (0.32) at −1.00 eV."]}, "run_times": {"this_property": ["Our DFT code, r²SCAN single point with density of states (14 atoms, 576 k-points, 2,904-point k-mesh for the density of states): 65 s on 16 vCPUs (AMD EPYC)."]}}